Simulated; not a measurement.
{"formula": "MgGa2TeO6", "space_group": "C2/c", "property": "effective masses", "method": {"name": "r²SCAN without spin–orbit coupling or phonons, as the bare bands' conductivity masses, averaged over each edge's carriers at 300 K", "program": "The DFT code and BoltzTraP2 26.3.1", "known_error": "We have no test on bands as narrow as its holes', whose masses depend strongly on the functional, and whose real carriers often hop as small polarons, while in our tests the electrons' masses of 12 semiconductors were 8% off HSE06's."}, "notes": ["A carrier's mass is the harmonic mean over directions.", "The distance to the next band is the least at one k-point, among the states within 0.1 eV of the edge.", "Spin–orbit coupling on its heavy atoms can change the masses markedly.", "Coordinates of k are in the reciprocal axes of the conventional cell.", "The remaining notes are on the crystal's structure and ground state.", "The gap in r²SCAN is typically 20 to 30% too narrow, by our tests."], "structure": {"cell": {"a": 10.369, "b": 8.609, "c": 5.509, "beta": 103.03}, "sites": [["Mg", "4e", 0, 0.0926, 0.25], ["Ga", "8f", 0.2126, 0.4009, 0.2628], ["Te", "4e", 0, 0.7174, 0.25], ["O", "8f", 0.0994, 0.1075, 0.6406], ["O", "8f", 0.1173, 0.2358, 0.1021], ["O", "8f", 0.1658, 0.4303, 0.559]], "relaxed_in": "r²SCAN", "starting_structure": "a calculated one from the Alexandria database"}, "values": {"electron_mass_mₑ": 0.99, "electron_masses_by_direction_mₑ": {"at 11° from c": 0.6, "along b": 0.86, "at 11° from the normal to the bc plane": 4.5}, "electron_density_of_states_mass_mₑ": 1.6, "effective_density_of_conduction_states_at_300_K_per_cm3": 5.3e+19, "conduction_bottom_at": "zone-boundary point k = (1, 0, 0)", "distance_to_the_next_conduction_band_eV": 1.07, "hole_mass_mₑ": 4.2, "hole_masses_by_direction_mₑ": {"at 24° from [101]": 2.8, "along b": 5.1, "at 11° from [10−1]": 6.7}, "hole_density_of_states_mass_mₑ": 9.4, "effective_density_of_valence_states_at_300_K_per_cm3": 7.3e+20, "valence_top_at": "near k = (0.22, 0.72, −0.19)", "distance_to_the_next_valence_band_eV": 0.0}, "ground_state": {"method": "r²SCAN", "program": "dft", "energy_above_hull_meV_per_atom": 57, "magnetic_order": "none"}, "run_times": {"this_property": ["r²SCAN single point with band energies, 5 runs (20 atoms, 48 k-points): from 10 s (bands at 66 k-points) to 20 s (bands at 320 k-points) on 16 vCPUs (AMD EPYC), summing to 76 s.", "r²SCAN single point with band energies (20 atoms, 48 k-points, bands at 2 k-points): 13 s on 4 vCPUs (AMD EPYC).", "BoltzTraP2, band interpolation and Boltzmann transport (20 atoms, 3 bands, 564 irreducible k-points): 6 s on 4 vCPUs (AMD EPYC).", "Together these used 22 vCPU-minutes."]}}